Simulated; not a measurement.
{"formula": "SrZn2In2", "space_group": "I4/mmm", "property": "electric field gradients and quadrupole couplings", "method": {"name": "r²SCAN", "program": "dft", "known_error": "In our tests on 74 crystals, 83 quadrupole couplings of various elements lay typically 10% from the measured ones, and within 25% four times in five, though small ones can be far off."}, "notes": ["The gradients are for atoms at rest. Vzz is the tensor's principal value of largest size. A coupling is the size of eQVzz/h, for the isotope's tabulated quadrupole moment Q (Stone, IAEA, INDC(NDS)-0833, 2021).", "Spin–orbit coupling is left out, which can move the gradients at and beside In. In our tests it moved some heavy elements' by next to nothing, and Bi's in Bi₂Se₃ by over half."], "caution": "Some of these results are doubtful; see the notes after them.", "values": {"sites": {"Sr": {"Vzz_1e21_V_per_m2": 2.58, "asymmetry": 0.0, "isotope": "87Sr", "quadrupole_coupling_size_MHz": 19.0, "highest_NQR_line_MHz": 3.17}, "Zn": {"Vzz_1e21_V_per_m2": -2.34, "asymmetry": 0.0, "isotope": "67Zn", "quadrupole_coupling_size_MHz": 6.9, "highest_NQR_line_MHz": 2.07}, "In": {"Vzz_1e21_V_per_m2": -7.78, "asymmetry": 0.0, "Vzz_axis": "along c", "isotope": "115In", "quadrupole_coupling_size_MHz": 145, "highest_NQR_line_MHz": 24.2}}}, "structure": {"cell": {"a": 4.503, "c": 11.62}, "sites": [["Sr", "2a", 0, 0, 0], ["Zn", "4e", 0, 0, 0.3942], ["In", "4d", 0, 0.5, 0.25]], "relaxed_in": "r²SCAN", "starting_structure": "a calculated one from the Open Quantum Materials Database"}, "ground_state": {"method": "r²SCAN", "program": "dft", "energy_above_hull_meV_per_atom": 24, "magnetic_order": "none"}, "notes_on_the_results": {"notes": ["By Löwdin's projections, In's p orbital along the axis of Vzz holds 1.03 electrons, and the two across it 0.77 each on average. These counts move charge from anions to cations, so they compare only between sites with like neighbours, and to about 0.03 electron. In our tests such counts followed large changes of a gradient, but not always those of about 10%.", "At Sr and Zn, a coarser mesh of k-points may change the gradient by up to a quarter, or by 0.04 × 10²¹ V/m² where it is small."]}, "run_times": {"this_property": ["r²SCAN single point with electric field gradients (5 atoms, 3,888 k-points): 9 s on 16 vCPUs (AMD EPYC).", "r²SCAN single point with electric field gradients (5 atoms, 1,600 k-points): 14 s on 4 vCPUs (AMD EPYC).", "r²SCAN single point (5 atoms, 864 k-points): 15 s on 4 vCPUs (AMD EPYC).", "Together these used 4.3 vCPU-minutes."]}}